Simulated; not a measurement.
{"formula": "La6In2CO", "space_group": "Fm-3m", "property": "Bader charges", "method": {"name": "r²SCAN, with Bader's analysis of the density", "program": "our DFT code", "known_error": "In our tests on over 100 crystals, our DFT code's and VASP's mean charges of an element differed by 0.01 e in the median, and by about 0.3 e at most, in perchlorates, where our DFT code's match a calculation with all the electrons."}, "notes": ["A Bader charge is not an oxidation state: in a salt it's usually smaller, and in an alloy it also counts how the atoms share the space.", "Our own script averages the atoms' charges, and gives any maximum of the density on a bond between two like atoms of a non-metal or metalloid to those atoms.", "Electrons between the atoms, as in an electride, count as an atom's unless the density has a maximum there."], "structure": {"cell": {"a": 10.34}, "sites": [["La", "24e", 0.2487, 0, 0], ["In", "8c", 0.25, 0.25, 0.25], ["C", "4a", 0, 0, 0], ["O", "4b", 0.5, 0.5, 0.5]], "relaxed_in": "r²SCAN", "starting_structure": "a calculated one from the Alexandria database"}, "values": {"mean_charges_e": {"La": 1.24, "In": -1.94, "C": -2.08, "O": -1.48}, "mean_basin_volumes_Å3": {"La": 25.8, "In": 45.5, "C": 17.3, "O": 13.5}}, "ground_state": {"method": "r²SCAN", "program": "our DFT code", "energy_above_hull_meV_per_atom": 0, "magnetic_order": "none"}, "run_times": {"this_property": ["Our DFT code, r²SCAN single point with Bader charges (10 atoms, 7×7×7 k-mesh): 16 s on 4 vCPUs (AMD EPYC)."]}}